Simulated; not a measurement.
{"formula": "Ti3TaFe", "space_group": "C2/m", "property": "magnetic ground state among collinear orders", "method": {"name": "r²SCAN", "program": "dft", "known_error": "On metals of V to Ni other than oxides and halides in our tests, it told rightly whether a magnet has a net moment or is an antiferromagnet in 82 of 96, made strong magnets' net moments 14% too large on average, and gave moments to 13 of 22 that have no magnetic order. Its competing phases and elements may have used any of our builds. Put on one zero, their energies agreed within 0.13 meV per atom in nine of ten, but about one magnetic run in fifty ended in another state."}, "notes": ["The moments are spins alone, and a site's is that within a sphere whose radius is about 0.4 of its atom's shortest bond.", "A label such as Ti1 counts that element's sites, in the structure's order.", "The values with spin–orbit coupling rest on a further run, with no atom moved and the spins started along c. All the others leave it out.", "r²SCAN puts the magnetic metals Cr, Fe and Co too low in energy beside many of their compounds, so one that has been made can seem unstable, most of all where that element is among its competing phases.", "Plain r²SCAN's moments in the antiferromagnetic metals that we tested were about right where the measured ones are large, but 1 to 2 μB too high where those are about 2 μB or less. Plain r²SCAN also gives moments, small or large, to many metals that have no magnetic order."], "caution": "Some of these results are doubtful; see the notes after them.", "structure": {"cell": {"a": 15.668, "b": 3.027, "c": 6.796, "beta": 102.74}, "sites": [["Ti", "4i", 0.0028, 0, 0.214], ["Ti", "4i", 0.1861, 0, 0.8813], ["Ti", "4i", 0.2004, 0, 0.3277], ["Ta", "4i", 0.4016, 0, 0.452], ["Fe", "4i", 0.4005, 0, 0.9441]], "relaxed_in": "r²SCAN", "starting_structure": "a calculated one from the Alexandria database"}, "values": {"magnetic_order": "antiferromagnetic", "kind_of_order_is_decided_in_this_method": false, "net_moment_μB_per_formula_unit": 0.0, "site_moments_μB": {"Ti1": [0.33, -0.33], "Ti2": [0.18, -0.18], "Ti3": [0.23, -0.23], "Fe": [1.25, -1.25]}, "with_spin_orbit": {"sizes_of_spin_moments_μB": {"Ti": {"from": 0.18, "to": 0.32}, "Fe": 1.23}}, "without_it_on_the_same_k_points": {"sizes_of_spin_moments_μB": {"Ti": {"from": 0.18, "to": 0.32}, "Fe": 1.23}}, "list_of_orders": [{"order": "the ground state's order (spins opposed in none of the Fe–Fe pairs at 3.03 Å, all at 5.17 Å and none at 6.80 Å)", "energy_meV_per_magnetic_atom": -2.9}, {"order": "parallel spins on Fe", "energy_meV_per_magnetic_atom": 0}, {"order": "spins opposed in none of the Fe–Fe pairs at 3.03 Å, all at 5.17 Å and all at 6.80 Å", "energy_meV_per_magnetic_atom": 8.8}, {"order": "spins opposed in none of the Fe–Fe pairs at 3.03 Å, none at 5.17 Å and all at 6.80 Å", "energy_meV_per_magnetic_atom": 9.1}]}, "ground_state": {"method": "r²SCAN", "program": "dft", "energy_above_hull_meV_per_atom": 73}, "notes_on_the_results": {"notes": ["By their coarse meshes of k-points, the list's energies can be several meV off.", "The magnetic order is undecided, since the lowest states are too close to rank with confidence. The values are for one of them. Spins are parallel out to 4.29 Å, and opposed in all of the Fe–Fe pairs at 5.17 Å and in none at 6.05 Å. The spins form alternating (1 0 −1) layers, 3.3 Å apart.", "This is the lowest state found from 20 collinear starts. The list's distances and energies, per Fe, are from rougher runs with fewer k-points, on the structure relaxed from parallel spins. With the full k-points, and relaxed only where that promised a gain, this state lies 1.5 meV per Fe below the state whose large Fe spins are parallel. Relaxing this order promised next to no gain, so its structure is the one to which the parallel start relaxed. The list leaves out further states, from +13.2 up."]}}